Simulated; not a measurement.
{"formula": "BaPd2Al", "space_group": "Pmmn", "property": "plasma frequency and Fermi velocity", "method": {"name": "r²SCAN", "program": "The DFT code and BoltzTraP2 26.3.1", "known_error": "In our tests on 28 metals, its plasma frequencies missed the measured ones by 13% in the median and were mostly too high, most of all in the magnets Fe and FeSn, at 1.7 and 2.6 times the measured."}, "notes": ["BoltzTraP2 interpolated the bands from 3300 irreducible k-points. The sums over the Fermi surface are at 300 K, without spin–orbit coupling. The plasma frequency is Drude's, unscreened. All electrons are taken to have one mean free path λ, which isn't calculated. Correlations that make electrons heavier are left out."], "values": {"plasma_frequency_eV": 4.1, "rms_fermi_velocity_1e5_m_per_s": 6.74, "resistivity_times_mean_free_path_1e-16_ohm_m2": 21.2, "lowest_plasma_frequency_eV": 1.9, "highest_plasma_frequency_eV": 5.12, "resistivity_times_mean_free_path_along_best_axis_1e-16_ohm_m2": 14.8, "resistivity_times_mean_free_path_along_worst_axis_1e-16_ohm_m2": 59.4}, "structure": {"origin_choice": 2, "cell": {"a": 4.349, "b": 6.994, "c": 6.288}, "sites": [["Ba", "2a", 0.25, 0.25, 0.1396], ["Pd", "4e", 0.25, 0.0554, 0.6255], ["Al", "2b", 0.25, 0.75, 0.3908]], "relaxed_in": "r²SCAN", "starting_structure": "a calculated one from the Open Quantum Materials Database"}, "ground_state": {"method": "r²SCAN", "program": "dft", "energy_above_hull_meV_per_atom": 0, "magnetic_order": "none"}, "notes_on_the_results": {"notes": ["The plasma frequency is 5.12 eV along a, 4.54 along b and 1.90 along c, with a root mean square of 4.10. On their own k-mesh, these sums have 0.34 states per eV and atom at the Fermi level.", "The resistivity times λ is 14.8 × 10⁻¹⁶ Ω m² along a, 17.6 along b and 59.4 along c, with a harmonic mean of 21.2."]}, "run_times": {"this_property": ["r²SCAN single point with band energies (8 atoms, 240 k-points, bands at 81 k-points): 20 s on 4 vCPUs (AMD EPYC).", "r²SCAN single point with band energies, 10 runs (8 atoms, 240 k-points): from 7 s (bands at 192 k-points) to 24 s (bands at 1,100 k-points) on 16 vCPUs, summing to 2.6 min.", "BoltzTraP2, band interpolation and Boltzmann transport, 4 runs (8 atoms, 4 bands): from 7 s (81 irreducible k-points) to 11 s (1,232 irreducible k-points) on 4 vCPUs, summing to 33 s.", "BoltzTraP2, band interpolation and Boltzmann transport (8 atoms, 4 bands, 3,300 irreducible k-points): 36 s on 32 vCPUs (Intel Xeon).", "Together these used 65 vCPU-minutes."]}}